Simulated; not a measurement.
{"formula": "NaTl3In2Br6", "space_group": "C2/m", "property": "spin–orbit splittings at the band edges", "method": {"name": "r²SCAN with spin–orbit coupling", "program": "dft", "known_error": "In our tests on 11 semiconductors with no atom heavier than tellurium, r²SCAN's split-off energies were typically 5% under the measured ones (in Carrier and Wei, arXiv:cond-mat/0403409), while its gaps are usually too narrow, and its spin splittings have had only one test against measurement (Sakano et al., arXiv:1205.3005)."}, "notes": ["The bands, and so the gap, were made self-consistent with spin–orbit coupling, with no atom moved.", "The crystal has an inversion, which with time reversal keeps every level twofold, so no band's spins are split.", "Coordinates of k are in the reciprocal axes of the conventional cell.", "The remaining notes are on the crystal's structure and ground state.", "Without spin–orbit coupling, the gap in r²SCAN+rVV10 of a halide of Tl or Pb is typically about 10% too narrow.", "With spin–orbit coupling a gap in r²SCAN+rVV10 is usually too narrow, so it needn't be nearer the real one than the gap without."], "structure": {"cell": {"a": 8.092, "b": 13.352, "c": 7.868, "beta": 108.26}, "sites": [["Na", "2a", 0, 0, 0], ["Tl", "2d", 0, 0.5, 0.5], ["Tl", "4h", 0, 0.1773, 0.5], ["In", "4g", 0, 0.3382, 0], ["Br", "4i", 0.2204, 0, 0.7409], ["Br", "8j", 0.2254, 0.1556, 0.2236]], "relaxed_in": "r²SCAN+rVV10", "starting_structure": "a calculated one from the Alexandria database"}, "values": {"r²SCAN_gap_without_the_coupling_eV": 2.06, "r²SCAN_gap_with_the_coupling_eV": 1.93, "valence_top_at": "zone-boundary point k = (0, 1, 0)", "conduction_bottom_at": "zone-boundary point k = (0.5, 0.5, −0.5)", "valence_spin_splitting_meV": 0, "valence_spin_splitting_coefficient_α_eV_Å": 0, "conduction_spin_splitting_meV": 0, "conduction_spin_splitting_coefficient_α_eV_Å": 0}, "ground_state": {"method": "r²SCAN+rVV10", "program": "dft", "energy_above_hull_meV_per_atom": 47, "magnetic_order": "none"}, "notes_on_the_results": {"notes": ["Without the coupling, neither edge is a threefold level that lies clear of the other bands, so no split-off energy is given."]}, "run_times": {"this_property": ["r²SCAN single point, 2 runs (12 atoms): 9 s (3×3×3 k-mesh) and 9 s (96 k-points) on 4 vCPUs.", "r²SCAN single point with band energies, 2 runs (12 atoms, 3×3×3 k-mesh): 12 s (bands at 42 k-points) and 15 s (bands at 80 k-points) on 16 vCPUs (Intel Xeon).", "r²SCAN+SOC single point with band energies (12 atoms, 3×3×3 k-mesh, with a search for the band edges over many further k-points): 15 s on 16 vCPUs (Intel Xeon).", "Together these used 12 vCPU-minutes."]}}